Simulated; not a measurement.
{"property": "adsorption energy", "adsorbate": "AlMe2(OiPr)", "adsorbate_name": "isopropoxodimethylaluminium", "adsorbate_formula": "C5H13AlO", "surface": "bare Al(111)", "series": ["Adsorption of compounds of Al on bare Al(111), changing the ligands", "Adsorption of AlMe2(OiPr) on the close-packed faces of bare metals, changing the metal"], "definition": "The energy of the slab with one adsorbate, less those of the relaxed clean slab and the free adsorbate, so that a negative one means binding. It has no zero-point, thermal or spin–orbit term.", "method": "Plane-wave PAW DFT, with a dipole correction and Gaussian smearing of 0.2 eV, extrapolated to none. r²SCAN+rVV10 relaxed the slabs at a cutoff of 570 eV with a shifted 2×2 mesh, and their energies are single points with a Γ-centred 3×3 mesh. rev-vdW-DF2 and vdW-DF2 each relaxed the lowest structure and its references again, with no search of its own (so a looser form may be lower in it) and with the slab scaled to its own lattice, at 510 eV (570 for vdW-DF2). The free adsorbate is in a box, at Γ with 0.01 eV of smearing, relaxed from a conformer that the learned potential OrbMol chose. The DFT code's cutoffs are the middle of a smooth edge, and its single points have its search for lower electronic states. The slab's runs have no spin.", "slab": "The slab was cut from the bulk crystal, with 4 atomic layers. The lowest 2 are held at the bulk's places. Its cell has 64 Al, and one adsorbate on one side, which is 0.91 per nm².", "search": "The learned potential PET-MAD with D3 and another learned potential proposed poses from 240 starts and 48 further moves. DFT took a few steps in 10 trials, and went on to relax 4. The search was for the whole molecule, and didn't look for its reactions, whose products may lie much lower. Starts were put in contact, so a barrier may lie between the gas and a structure here.", "known_errors": "Against 16 measured energies of NH₃ and small organic molecules on Cu, Ag, Au and Pt, r²SCAN+rVV10 failed our check. It missed them by 0.22 eV on average (31% of their mean), always binding too strongly, and changes between like cases by 0.22 eV (42%). The other methods' errors in the energies were 11% in rev-vdW-DF2, 34% in vdW-DF2 and 55% in RPBE (4 cases). None of those adsorbates had Al. Against the RPA on its own structures, on Cu, Ru, Mo and TiN, r²SCAN+rVV10 bound molecules more strongly by 0.42 eV on average (44%, in 38 cases), and atoms and radicals by 0.45 eV (12%, in 17). rev-vdW-DF2 did so by 21% and 13%. In 70 random cases, two searches that were at least as thorough as this one differed by over 0.05 eV in five (by up to 1.2 eV, or about 50%), and in a sixth only one of them found a minimum with the molecule whole. So a lower structure is missed in a few per cent or more. In 25 cases, 1.3 to 2 times the area moved the energy by 0.02 eV on average (1%), and 0.19 at most. On ten metallic faces two more held layers moved CO's and O's energies by 0.06 eV on average (2%), and by 0.13 at most.", "notes": ["The energies count from a single molecule, but its vapour can be largely dimers or larger clusters, from which it would bind less strongly."], "adsorption_energy_eV": {"r²SCAN+rVV10": -1.6, "rev-vdW-DF2": -1.54, "vdW-DF2": -1.16}, "agreement": "The 3 functionals agree on the sign. They span 0.44 eV, or 28% of r²SCAN+rVV10's value.", "log10_of_the_desorption_rate_per_s": {"about": "Only an estimate, which takes the binding energy for the barrier. Its prefactor of 1e16 per second is assumed, and could be off by two or three powers of ten. Each 0.1 eV of error in the energy is about another, and r²SCAN+rVV10 mostly binds too strongly, so the true rate is probably higher, and may lie outside the range. A reaction may come first.", "150 °C": {"r²SCAN+rVV10": -3, "range_over_the_functionals": [-3, 2]}, "300 °C": {"r²SCAN+rVV10": 2, "range_over_the_functionals": [2, 6]}}, "in_r²SCAN+rVV10": {"geometry": {"about": "A bond here is a distance within 0.4 Å of the sum of two covalent radii, or 0.3 Å with H.", "binding": "Its O is bonded to 1 Al of the surface.", "bonds_to_the_surface": {"adsorbate O (which had bonds to 1 C and 1 Al) to surface Al": {"ang": [1.87], "bond_index_ICOBI": [0.45]}}, "height_of_its_lowest_O_over_the_outermost_Al_ang": 2.2, "its_most_changed_bonds_free_and_adsorbed_ang": {"Al–O": [[1.698, 1.847]], "C–O": [[1.416, 1.459]], "Al–C": [[1.94, 1.974], [1.949, 1.971]]}, "angles_free_and_adsorbed_deg": {"at its bonded O": [[131.5], [128.1]]}, "largest_move_in_the_slab_but_for_H_ang": {"Al": 0.35}, "shortest_distance_to_its_periodic_images_ang": 5.03}, "parts_of_the_energy_eV": {"straining_the_slab": 0.15, "straining_the_adsorbate": 0.95, "between_its_periodic_images_without_the_slab": -0.01, "joining_the_two_in_those_shapes": -2.69}, "rVV10's_term_within_the_whole_eV": -0.47, "bader_charges_e": {"warning": "Some basins in these runs were ill defined or lay off the nuclei, so these charges are less sure than usual.", "net_on_the_adsorbate's_atoms": -0.36, "at_its_closest_bonds_before_and_after": {"adsorbate O (which had bonds to 1 C and 1 Al)": [-1.43, -1.52], "surface Al": [0.01, 0.81]}}, "dipole_of_the_free_adsorbate_debye": 0.88, "work_function_clean_and_covered_eV": [4.17, 3.74], "other_relaxed_structures": [{"binding": "Its O is bonded to 1 Al of the surface.", "closest_bonds": ["adsorbate O (which had bonds to 1 C and 1 Al) to surface Al, 1.86 Å"], "energy_from_the_same_zero_eV": -1.53}], "structure": {"about": "In Å, from the slab's nearest atom, with z along the outward normal.", "cell_ang": [[11.281, 0.0, 0.0], [-5.641, 9.77, 0.0], [0.0, 0.0, 31.0]], "adsorbate": ["Al 1.75 -0.98 2.21", "C 3.10 0.18 3.05", "H 2.97 0.14 4.14", "H 3.05 1.23 2.75", "H 4.12 -0.17 2.84", "C 1.46 -2.72 3.10", "H 2.30 -3.39 2.95", "H 0.56 -3.24 2.78", "H 1.38 -2.54 4.18", "C -0.12 1.37 3.77", "C -0.81 0.42 2.81", "C -1.51 -0.73 3.50", "O 0.17 -0.09 1.86", "H -0.87 1.84 4.42", "H 0.40 2.16 3.22", "H 0.60 0.85 4.40", "H -1.54 0.98 2.21", "H -1.96 -1.40 2.76", "H -0.81 -1.31 4.11", "H -2.30 -0.35 4.15"], "nearest_atoms_of_the_slab": ["Al 0.00 0.00 0.00", "Al 2.88 -0.04 -0.33", "Al 1.48 -2.47 -0.32", "Al -1.37 2.44 -0.39", "Al -2.79 -0.03 -0.40", "Al -1.37 -2.47 -0.40", "Al 4.29 2.41 -0.36", "Al 5.69 -0.03 -0.36", "Al 0.06 -4.91 -0.35", "Al 1.46 2.43 -0.39", "Al 2.88 -4.91 -0.35"]}}, "as_the_other_functionals_relaxed_it": {"rev-vdW-DF2": {"lattice_longer_by_percent": 1.3, "bond_from_its_O_to_Al_ang": 1.88}, "vdW-DF2": {"lattice_longer_by_percent": 2.6, "binding": "Its O is bonded to 1 Al of the surface; its Al is bonded to 1 Al of the surface.", "bond_from_its_O_to_Al_ang": 1.88}}, "orbital_levels_from_the_vacuum_eV": {"about": "An empty level within 1.2 eV of the vacuum is left out.", "r²SCAN+rVV10": {"free_adsorbate": {"highest_filled": -6.43}}}, "runs_below": "They are those on the slab with its adsorbate, and any that ran out of memory. The references' had like inputs, and are left out with their warnings. The first steps were stopped after six on purpose, which the DFT code can call a failure.", "run_times": ["run in the DFT code that needed more memory: 39 s on 8 vCPUs (AMD EPYC).", "relaxations with a learned potential, and not DFT (84 atoms): 31 s on one shared H100.", "search for poses with the learned potential PET-MAD-S 1.6.0 and D3 (84 atoms): 1,110 s on 16 vCPUs (AMD EPYC).", "r²SCAN+rVV10 first steps from several poses in the DFT code, 3 runs (84 atoms): 345 to 801 s each on 8 vCPUs (Intel Xeon).", "r²SCAN+rVV10 relaxation, 4 runs (84 atoms): 182 to 574 s each on 8 vCPUs (AMD EPYC, Intel Xeon).", "r²SCAN+rVV10 single point, 2 runs (84 atoms): 144 to 464 s each on 8 vCPUs (Intel Xeon).", "rev-vdW-DF2 relaxation (84 atoms): 272 s on 8 vCPUs (Intel Xeon).", "rev-vdW-DF2 single point (84 atoms): 39 s on 8 vCPUs (AMD EPYC).", "vdW-DF2 relaxation (84 atoms): 450 s on 8 vCPUs (Intel Xeon).", "vdW-DF2 single point (84 atoms): 57 s on 8 vCPUs (AMD EPYC)."]}